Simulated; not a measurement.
{"formula": "Cu2HgSnSe2S2", "space_group": "C2", "property": "a calculation that gave no result", "of": {"calculation": "a core-hole calculation", "settings": {"element": "Hg", "functional": "hse06"}}, "method": {"name": "a core-hole calculation in HSE06, for the crystal as relaxed in r²SCAN", "program": "dft"}, "notes": ["The remaining notes are on the crystal's structure and ground state.", "r²SCAN puts Cu's and Ag's filled d levels too high, so such a compound's gap is typically 0.6 to 1.1 eV too narrow, and can close."], "structure": {"cell": {"a": 12.547, "b": 5.716, "c": 5.73, "beta": 116.69}, "sites": [["Cu", "4c", 0.2502, 0, 0.2793], ["Hg", "2a", 0, 0.4961, 0], ["Sn", "2b", 0, 0.0124, 0.5], ["Se", "4c", 0.1445, 0.7621, 0.8853], ["S", "4c", 0.1389, 0.2444, 0.3974]], "relaxed_in": "r²SCAN", "starting_structure": "a calculated one from the Open Quantum Materials Database"}, "ground_state": {"method": "r²SCAN", "program": "dft", "energy_above_hull_meV_per_atom": 20, "magnetic_order": "none"}, "notes_on_the_results": {"notes": ["The DFT code gave no binding energy for this hole."]}, "run_times": {"this_calculation": ["HSE06 single point (8 atoms, 162 k-points): 61 s on 16 vCPUs (Intel Xeon).", "HSE06 ΔSCF core-level binding energy from a ground state and a spin-polarised core-hole run (48 atoms, 3×3×3 k-mesh): 87 min on 32 vCPUs (Intel Xeon).", "Together these used 47 vCPU-hours."]}}